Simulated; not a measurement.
{"formula": "YHf3Pd12", "space_group": "P4/mmm", "property": "optical response and colour of a metal", "method": {"name": "r²SCAN", "program": "dft", "known_error": "In our tests on 21 metals, its reflectance near 633 nm missed the measured one by 4 percentage points in the median, but by 19 to 28 in copper, TiN and AuAl₂, and in an earlier test by 38 in VN."}, "notes": ["The spectrum is that of independent particles, without local fields or spin–orbit coupling. The free electrons' damping isn't calculated, but taken as 0.1 eV. The transitions between bands are smeared by 0.1 eV, and their lifetimes, which would smooth peaks and dips, are left out.", "A reflectance is a flat surface's at normal incidence, and the colour is that of its mirror reflection in daylight. They and ε are means over polarisations. The film is free-standing and has that mean ε, and the sunlight is AM1.5G. The sphere is far smaller than the wavelength, and a value for a range is a mean over photon energy.", "The lowest plasmon is taken as the first energy at which ε₁ rises through zero with an ε₂ under 2, or under 5 if that zero is sharp. The strongest peak of energy loss can lie far higher. Over 8 eV ε₁ often grazes zero, so the plasmon can be many eV wide, and another zero could have counted. Its energy hasn't been tested against measurement."], "values": {"unscreened_plasma_energy_of_free_electrons_eV": 3.12, "least_unscreened_plasma_energy_over_polarisations_eV": 2.83, "polarisation_of_plasmon_and_onset": "across c", "lowest_plasmon_eV": 9.64, "interband_onset_eV": null, "reflectance_percent": {"450 nm": 63, "550 nm": 61, "633 nm": 56, "650 nm": 55}, "permittivity_at_633_nm": {"ε1": 34, "ε2": 27}, "interband_ε2": {"0.5 eV": 6.2, "0.75 eV": 3.5, "1 eV": 5.1, "1.25 eV": 6.7, "1.5 eV": 11, "2 eV": 30, "3 eV": 24, "5 eV": 9.0}, "colour_CIELAB": {"L*": 82, "a*": -2, "b*": -3, "C*": 4}, "sunlight_absorbed_by_an_opaque_piece_percent": 48, "daylight_through_a_10_nm_film_percent": 9, "width_of_hyperbolic_range_eV": 0.0, "absorption_of_a_small_sphere_in_water_um2_per_um3": {"400 to 700 nm": 6.5, "700 to 1350 nm": 1.4}, "mean_interband_ε2_from_800_to_2500_nm": 6.1}, "structure": {"cell": {"a": 4.005, "c": 16.049}, "sites": [["Y", "1a", 0, 0, 0], ["Hf", "1b", 0, 0, 0.5], ["Hf", "2g", 0, 0, 0.2511], ["Pd", "1c", 0.5, 0.5, 0], ["Pd", "1d", 0.5, 0.5, 0.5], ["Pd", "2h", 0.5, 0.5, 0.2551], ["Pd", "4i", 0, 0.5, 0.1327], ["Pd", "4i", 0, 0.5, 0.3774]], "relaxed_in": "r²SCAN", "starting_structure": "a guess, made by putting other elements into another crystal's structure, and relaxing or resizing it with learned potentials"}, "ground_state": {"method": "r²SCAN", "program": "dft", "energy_above_hull_meV_per_atom": 0, "magnetic_order": "none"}, "notes_on_the_results": {"notes": ["The free electrons' plasma energy is 3.12 eV (3.3 across c and 2.8 along c). The plasmon is given for light polarised across c, where the crystal conducts best. That polarisation's ε₁ first rises through zero at 0.63 eV, but with an ε₂ of 9.0 that is too damped to count as a plasmon. The lowest zero that is sharp, or has little loss, is the plasmon at 9.64 eV.", "Up to 8 eV, the mean ε₂ of the transitions between bands has a local peak of 44 at 2.4 eV. For light polarised across c, the ε₂ of the transitions between bands is already over 1 at 0.3 eV, the lowest energy that is looked at, so no onset is given. A clear window, in which it stays under 1 just above the plasmon, is looked for only where the plasmon lies under 5 eV.", "Between 0.5 and 5 eV, a small sphere of it in water absorbs with its most prominent peak at 0.63 eV, where its cross-section for each volume is 7.2 μm² per μm³ and ε is −3.1 + 7.9i for the polarisation that absorbs most. By 5 eV that cross-section has risen further, to 57. The sphere's plasmon needs ε₁ near −3.5 and a small ε₂.", "From 3.69 eV to 3.88 eV, ε₁ is negative for one polarisation and positive for another, and that is the widest of several such stretches. But to count as hyperbolic it has to be larger in size than ε₂ in both, and no such range is 0.05 eV wide. Within that stretch it comes nearest at 3.80 eV, where ε is −0.61 + 16i across c and 0.60 + 16i along c."]}, "run_times": {"this_property": ["r²SCAN single point with independent-particle optics (16 atoms, 256 k-points, 128-point k-mesh for the optics, 311 bands, k·p interpolation between the k-points): 7.2 min on 4 vCPUs (Intel Xeon)."]}}